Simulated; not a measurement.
{"formula": "Ca3Au2Ga7", "space_group": "R-3m", "property": "relaxed structure and formation energy", "method": {"name": "r²SCAN", "program": "dft", "known_error": "On alloys and other crystals with few anions or none in our tests, it missed measured formation enthalpies by 0.05 eV per atom and volumes by 1.5% on average. Its competing phases and elements may have used any of our builds. Put on one zero, their energies agreed within 0.13 meV per atom in nine of ten, but about one magnetic run in fifty ended in another state."}, "notes": ["A learned potential took the relaxation's first steps, and DFT finished it. No distortion of lower symmetry was looked for, except any that an order of spins or orbitals brings, so the crystal may be unstable against one.", "The values with spin–orbit coupling rest on a further run, with no atom moved. All the others leave it out.", "The hull is built from a list of measured and predicted phases of these elements, in the same method. Most of those were relaxed by a learned potential and then loosely by DFT, which in a few left the potential's cell as it was.", "In our tests the cohesive energies of 22 transition metals missed by 0.4 eV per atom on average, and a compound carries its elements' errors in proportion.", "The states at the Fermi level are averaged over about 0.1 eV.", "A label such as Ca1 counts that element's sites, in the structure's order.", "The formation energy is relative to fcc Ca, fcc Au and α-Ga.", "Our list of phases has no other structure of this formula, so none was compared."], "structure": {"cell": {"a": 5.558, "c": 26.436}, "sites": [["Ca", "3a", 0, 0, 0], ["Ca", "6c", 0, 0, 0.1433], ["Au", "6c", 0, 0, 0.338], ["Ga", "3b", 0, 0, 0.5], ["Ga", "18h", 0.1607, 0.8393, 0.2504]], "relaxed_in": "r²SCAN", "before_relaxation": {"source": "a calculated one from the Alexandria database", "space_group": "R-3m", "cell": {"a": 5.625, "c": 26.761}, "sites": [["Ca", "3a", 0, 0, 0], ["Ca", "6c", 0, 0, 0.1425], ["Au", "6c", 0, 0, 0.3377], ["Ga", "3b", 0, 0, 0.5], ["Ga", "18h", 0.1608, 0.8392, 0.2501]]}}, "values": {"formation_energy_eV_per_atom": -0.491, "energy_above_hull_meV_per_atom": 106, "cohesive_energy_eV_per_atom": 3.24, "band_gap_eV": 0.0, "states_at_fermi_level_per_eV_per_atom": 0.35, "unenhanced_sommerfeld_coefficient_mJ_per_K2_per_mol_of_atoms": 0.82, "density_g_per_cm3": 7.06, "volume_Å3_per_atom": 19.65, "magnetic_order": "none", "formation_energy_with_spin_orbit_eV_per_atom": -0.496, "band_gap_with_spin_orbit_eV": 0.0, "states_at_fermi_level_with_spin_orbit_per_eV_per_atom": 0.35, "dimensions_of_bonding": 3, "is_polar": false, "nearest_neighbours_Å": {"Au–Ga": 2.65, "Ga–Ga": 2.68, "Ca–Au": 3.21, "Ca–Ga": 3.21}, "neighbours": {"Ca1": "6 Au at 3.21 Å, 12 Ga at 3.54 Å and 2 Ca at 3.79 Å", "Ca2": "12 Ga (6 at 3.21, 3 at 3.23 and 3 at 3.27 Å) and 4 Ca (3 at 3.44 and 1 at 3.79 Å)", "Au": "6 Ga (3 at 2.65 and 3 at 2.78 Å), 3 Ca at 3.21 Å and 3 Au at 3.22 Å", "Ga1": "6 Ga at 2.77 Å and 6 Ca at 3.27 Å [icosahedron]", "Ga2": "2 Au at 2.65 and 2.78 Å, 5 Ga (2 at 2.68, 1 at 2.77 and 2 at 2.88 Å) and 5 Ca (2 at 3.21, 1 at 3.23 and 2 at 3.54 Å) [icosahedron]"}, "lowest_mixture_of_other_formulas": [{"formula": "CaAuGa3", "space_group": "Cmcm", "share_of_atoms": 0.625, "formation_energy_eV_per_atom": -0.56, "structure_is_by_analogy": true}, {"formula": "CaGa2", "space_group": "P6_3/mmc", "share_of_atoms": 0.25, "formation_energy_eV_per_atom": -0.601, "structure_is_from": "the Materials Project"}, {"formula": "CaAuGa", "space_group": "Imm2", "share_of_atoms": 0.125, "formation_energy_eV_per_atom": -0.776, "structure_is_by_analogy": true}], "energy_above_that_mixture_meV_per_atom": 106}, "notes_on_the_results": {"notes": ["The CaAuGa in the mixture lies 7 meV per atom below a measured form, which is in space group Pnma (COD 1510615).", "No moments survive from a start with parallel spins."]}, "run_times": {"relaxation_and_ground_state": ["The learned potential PET-MAD, first guess at the structure, which DFT may not use (12 atoms): 14 s on 4 vCPUs (AMD EPYC).", "r²SCAN single point, 4 runs (12 atoms): from 14 s (49 k-points, spin-polarised) to 37 s (392 k-points) on 4 vCPUs (Intel Xeon), summing to 97 s.", "r²SCAN relaxation, 2 runs (12 atoms): 7 s (196 k-points, 6 steps) and 10 s (392 k-points, 4 steps) on 16 vCPUs (AMD EPYC).", "r²SCAN single point with band energies (12 atoms, 196 k-points, bands at 98 k-points): 12 s on 16 vCPUs (Intel Xeon).", "r²SCAN single point with density of states (12 atoms, 108 k-points, 864-point k-mesh for the density of states): 7 s on 16 vCPUs (AMD EPYC).", "r²SCAN+SOC single point with density of states (12 atoms, 108 k-points, 864-point k-mesh for the density of states): 19 s on 16 vCPUs (AMD EPYC).", "Together these used 22 vCPU-minutes."]}}